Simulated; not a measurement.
{"series": "Ions by the loss of OH2 from MMe3(OH2), in the gas", "what_changes": "the central atom, M", "about": "These values are gathered from the members' own records, and the series may have further members that aren't given here. A pair of members is compared in the methods that have both. The methods disagree on it if two put it in opposite orders, each by more than any stated margin, and it's otherwise too close to tell if one is within that margin. Signs are counted likewise. A percentage is null where the mean size is within the margin. Agreement between methods doesn't show that they're right.", "quantities": [{"quantity": "the threshold at 0 K of dissociative ionisation, in eV", "methods_and_checks": ["A threshold is the least energy that an electron has to bring for the parts at rest, with no barrier or resonance calculated, and a negative one means that the step gives out energy. Single points in PySCF, in a triple-zeta basis with diffuse functions (quadruple zeta for CCSD(T)), on ωB97X-D3(BJ) structures, with a shared spin–orbit shift and, unless the value is vertical, zero-point energy. A member may never have been made. Each ion has the lowest form that any start reached. Other isomers weren't searched for, and may lie lower. The check that follows covers only the members that are marked as within it. On 16 measured thresholds of dissociative ionisation (of halomethanes, three hydrides and three carbonyls), ωB97M-V is off by a mean of 0.25 eV (2.1%), which passes the limit of 3% that was set beforehand, as do its trends."], "members": [{"member": "e⁻ + BMe3(OH2) → BMe3⁺ + H2O + 2 e⁻", "ωB97M-V": 9.84, "PBE0-D3(BJ)": 9.65, "r²SCAN-D4": 9.53, "B2GP-PLYP-D3(BJ)": 9.81, "CCSD(T)": 10.01}, {"member": "e⁻ + AlMe3(OH2) → AlMe3⁺ + H2O + 2 e⁻", "ωB97M-V": 9.55, "PBE0-D3(BJ)": 9.39, "r²SCAN-D4": 9.35, "B2GP-PLYP-D3(BJ)": 9.48, "CCSD(T)": 9.64}, {"member": "e⁻ + GaMe3(OH2) → GaMe3⁺ + H2O + 2 e⁻", "ωB97M-V": 8.96, "PBE0-D3(BJ)": 8.8, "r²SCAN-D4": 8.76, "B2GP-PLYP-D3(BJ)": 8.9, "CCSD(T)": 9.05}, {"member": "e⁻ + InMe3(OH2) → InMe3⁺ + H2O + 2 e⁻", "ωB97M-V": 8.46, "PBE0-D3(BJ)": 8.26, "r²SCAN-D4": 8.2, "B2GP-PLYP-D3(BJ)": 8.33, "CCSD(T)": 8.48}], "agreement": {"margin": 0.05, "all methods": {"on_each_member's_sign": {"agree": 4, "disagree": 0}, "on_each_pair's_order": {"agree": 6, "disagree": 0}}, "PBE0-D3(BJ) against ωB97M-V": {"on_each_member's_sign": {"agree": 4, "disagree": 0}, "on_each_pair's_order": {"agree": 6, "disagree": 0}, "mean_difference": -0.178, "mean_absolute_difference_as_percent_of_the_mean_size": 1.9, "mean_absolute_difference_in_changes_between_members_as_percent_of_their_mean_size": 3.2}, "r²SCAN-D4 against ωB97M-V": {"on_each_member's_sign": {"agree": 4, "disagree": 0}, "on_each_pair's_order": {"agree": 6, "disagree": 0}, "mean_difference": -0.243, "mean_absolute_difference_as_percent_of_the_mean_size": 2.6, "mean_absolute_difference_in_changes_between_members_as_percent_of_their_mean_size": 8.2}, "B2GP-PLYP-D3(BJ) against ωB97M-V": {"on_each_member's_sign": {"agree": 4, "disagree": 0}, "on_each_pair's_order": {"agree": 6, "disagree": 0}, "mean_difference": -0.0725, "mean_absolute_difference_as_percent_of_the_mean_size": 0.8, "mean_absolute_difference_in_changes_between_members_as_percent_of_their_mean_size": 6.6}, "CCSD(T) against ωB97M-V": {"on_each_member's_sign": {"agree": 4, "disagree": 0}, "on_each_pair's_order": {"agree": 6, "disagree": 0}, "mean_difference": 0.0925, "mean_absolute_difference_as_percent_of_the_mean_size": 1.0, "mean_absolute_difference_in_changes_between_members_as_percent_of_their_mean_size": 9.5}}}, {"quantity": "the threshold at 0 K of dissociative attachment, with the electron on what remains, in eV", "methods_and_checks": ["A threshold is the least energy that an electron has to bring for the parts at rest, with no barrier or resonance calculated, and a negative one means that the step gives out energy. Single points in PySCF, in a triple-zeta basis with diffuse functions (quadruple zeta for CCSD(T)), on ωB97X-D3(BJ) structures, with a shared spin–orbit shift and, unless the value is vertical, zero-point energy. A member may never have been made. Each ion has the lowest form that any start reached. Other isomers weren't searched for, and may lie lower. Thresholds of attachment aren't checked against measurements."], "members": [{"member": "e⁻ + AlMe3(OH2) → AlMe3⁻ + H2O", "ωB97M-V": 0.85, "PBE0-D3(BJ)": 0.64, "r²SCAN-D4": 0.63, "B2GP-PLYP-D3(BJ)": 0.76, "CCSD(T)": 0.69}, {"member": "e⁻ + GaMe3(OH2) → GaMe3⁻ + H2O", "ωB97M-V": 0.58, "PBE0-D3(BJ)": 0.48, "r²SCAN-D4": 0.46, "B2GP-PLYP-D3(BJ)": 0.56, "CCSD(T)": 0.5}, {"member": "e⁻ + InMe3(OH2) → InMe3⁻ + H2O", "ωB97M-V": 0.19, "PBE0-D3(BJ)": 0.12, "r²SCAN-D4": 0.08, "B2GP-PLYP-D3(BJ)": 0.18, "CCSD(T)": 0.12}], "agreement": {"margin": 0.05, "all methods": {"on_each_member's_sign": {"agree": 3, "disagree": 0}, "on_each_pair's_order": {"agree": 3, "disagree": 0}}, "PBE0-D3(BJ) against ωB97M-V": {"on_each_member's_sign": {"agree": 3, "disagree": 0}, "on_each_pair's_order": {"agree": 3, "disagree": 0}, "mean_difference": -0.127, "mean_absolute_difference_as_percent_of_the_mean_size": 23.5, "mean_absolute_difference_in_changes_between_members_as_percent_of_their_mean_size": 21.2}, "r²SCAN-D4 against ωB97M-V": {"on_each_member's_sign": {"agree": 3, "disagree": 0}, "on_each_pair's_order": {"agree": 3, "disagree": 0}, "mean_difference": -0.15, "mean_absolute_difference_as_percent_of_the_mean_size": 27.8, "mean_absolute_difference_in_changes_between_members_as_percent_of_their_mean_size": 16.7}, "B2GP-PLYP-D3(BJ) against ωB97M-V": {"on_each_member's_sign": {"agree": 3, "disagree": 0}, "on_each_pair's_order": {"agree": 3, "disagree": 0}, "mean_difference": -0.04, "mean_absolute_difference_as_percent_of_the_mean_size": 7.4, "mean_absolute_difference_in_changes_between_members_as_percent_of_their_mean_size": 12.1}, "CCSD(T) against ωB97M-V": {"on_each_member's_sign": {"agree": 3, "disagree": 0}, "on_each_pair's_order": {"agree": 3, "disagree": 0}, "mean_difference": -0.103, "mean_absolute_difference_as_percent_of_the_mean_size": 19.1, "mean_absolute_difference_in_changes_between_members_as_percent_of_their_mean_size": 13.6}}}]}